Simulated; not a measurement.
{"formula": "BaSn2Te4", "space_group": "I422", "property": "optical response and colour of a metal", "method": {"name": "r²SCAN+rVV10", "program": "dft", "known_error": "In our tests on 21 metals, its reflectance near 633 nm missed the measured one by 4 percentage points in the median, but by 19 to 28 in copper, TiN and AuAl₂, and in an earlier test by 38 in VN."}, "notes": ["The spectrum is that of independent particles, without local fields or spin–orbit coupling. The free electrons' damping isn't calculated, but taken as 0.1 eV. The transitions between bands are smeared by 0.1 eV, and their lifetimes, which would smooth peaks and dips, are left out.", "A reflectance is a flat surface's at normal incidence, and the colour is that of its mirror reflection in daylight. They and ε are means over polarisations. The film is free-standing and has that mean ε, and the sunlight is AM1.5G. The sphere is far smaller than the wavelength, and a value for a range is a mean over photon energy. The dip is the lowest clear local minimum from 390 to 750 nm, and its place is only rough.", "The lowest plasmon is taken as the first energy at which ε₁ rises through zero with an ε₂ under 2, or under 5 if that zero is sharp. The strongest peak of energy loss can lie far higher."], "structure": {"cell": {"a": 8.498, "c": 7.31}, "sites": [["Ba", "2a", 0, 0, 0], ["Sn", "4c", 0, 0.5, 0], ["Te", "8j", 0.1895, 0.6895, 0.25]], "relaxed_in": "r²SCAN+rVV10", "starting_structure": "a calculated one from the Alexandria database"}, "values": {"unscreened_plasma_energy_of_free_electrons_eV": 3.16, "least_unscreened_plasma_energy_over_polarisations_eV": 2.2, "polarisation_of_plasmon_and_onset": "along c", "lowest_plasmon_eV": 1.29, "interband_onset_eV": null, "width_of_clear_window_above_plasmon_eV": 0.0, "reflectance_percent": {"450 nm": 30, "550 nm": 37, "633 nm": 39, "650 nm": 39}, "permittivity_at_633_nm": {"ε1": 7.4, "ε2": 12}, "dip_in_reflectance": {"wavelength_nm": 410, "reflectance_percent": 27}, "interband_ε2": {"0.5 eV": 8.6, "0.75 eV": 9.8, "1 eV": 7.1, "1.25 eV": 2.2, "1.5 eV": 3.5, "2 eV": 12, "3 eV": 5.7, "5 eV": 11}, "colour_CIELAB": {"L*": 67, "a*": -1, "b*": 9, "C*": 9}, "sunlight_absorbed_by_an_opaque_piece_percent": 64, "daylight_through_a_10_nm_film_percent": 43, "width_of_hyperbolic_range_eV": 0.0, "absorption_of_a_small_sphere_in_water_um2_per_um3": {"400 to 700 nm": 15, "700 to 1350 nm": 7.5}, "mean_interband_ε2_from_800_to_2500_nm": 6.0}, "ground_state": {"method": "r²SCAN+rVV10", "program": "dft", "energy_above_hull_meV_per_atom": 98, "magnetic_order": "none"}, "notes_on_the_results": {"notes": ["The free electrons' plasma energy is 3.16 eV (2.2 across c and 4.5 along c). The plasmon is given for light polarised along c, where the crystal conducts best. With the transitions between bands, the lowest plasmon lies at 1.29 eV, where that polarisation's ε₁ rises through zero and ε₂, with the free electrons' part, is 3.1. With such a loss a zero counts only if its width is under a fifth of its energy, and this one's width is 0.14 eV, which depends on the assumed damping. By axis, the lowest plasmons are: none under 8 eV (a zero at 0.54 eV is too damped) across c and 1.29 eV along c.", "Up to 8 eV, the mean ε₂ of the transitions between bands has local peaks of 12 at 2.0 eV and 13 at 4.3 eV. For light polarised along c, the ε₂ of the transitions between bands is already over 1 at 0.3 eV, the lowest energy that is looked at, so no onset is given. It is over 1 at the plasmon, so no clear window, in which it would stay under 1, opens there.", "At 633 nm, by axis, ε is 9.0 + 8.0i across c and 4.1 + 19i along c. Depending on the polarisation, it reflects 33% across c and 50% along c, a contrast of 17 points.", "Between 0.5 and 5 eV, a small sphere of it in water absorbs with its most prominent peak at 1.21 eV, where its cross-section for each volume is 17 μm² per μm³ and ε is −3.6 + 3.7i for the polarisation that absorbs most. By 5 eV that cross-section has risen further, to 50. The sphere's plasmon needs ε₁ near −3.5 and a small ε₂.", "From 0.54 eV to 1.29 eV, ε₁ is negative for one polarisation and positive for another, and that is the widest of several such stretches. But to count as hyperbolic it has to be larger in size than ε₂ in both, and no such range is 0.05 eV wide. Within that stretch it comes nearest at 1.21 eV, where ε is 3.0 + 3.1i across c and −3.6 + 3.7i along c."]}, "run_times": {"this_property": ["r²SCAN+rVV10 single point with independent-particle optics (7 atoms, 6×6×6 k-mesh, 127 bands, k·p interpolation between the k-points): 74 s on 4 vCPUs (AMD EPYC)."]}}